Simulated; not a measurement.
{"formula": "C8H24MnN2Se10Sn4", "space_group": "I-4", "property": "effective masses", "method": {"name": "r²SCAN+rVV10 without spin–orbit coupling or phonons, as the bare bands' conductivity masses, averaged over each edge's carriers at 300 K", "program": "The DFT code and BoltzTraP2 26.3.1", "known_error": "We have no test on magnets or on bands as narrow as its holes', whose masses depend strongly on the functional, and whose real carriers often hop as small polarons."}, "notes": ["A carrier's mass is the harmonic mean over directions.", "The distance to the next band is the least at one k-point, among the states within 0.1 eV of the edge.", "The masses are averaged over magnetic domains.", "The moments are held in their order, which a real crystal may have lost at 300 K. Another order, even of nearly the same energy, can halve or double a heavy mass.", "The remaining notes are on the crystal's structure and ground state.", "Without a U, the gap in r²SCAN+rVV10 of a compound with moments on an open d shell can be several times too narrow.", "r²SCAN+rVV10 can choose the wrong magnetic order, or give one to a crystal that really has none."], "structure": {"cell": {"a": 9.835, "c": 15.335}, "sites": [["N", "2a", 0, 0, 0], ["N", "2c", 0, 0.5, 0.25], ["H", "8g", 0.0284, 0.149, 0.0961], ["H", "8g", 0.0512, 0.3611, 0.1517], ["H", "8g", 0.0699, 0.1353, 0.9028], ["H", "8g", 0.0585, 0.7046, 0.2355], ["H", "8g", 0.0908, 0.3751, 0.3453], ["H", "8g", 0.095, 0.8087, 0.0143], ["Mn", "2b", 0, 0, 0.5], ["Sn", "8g", 0.0829, 0.3117, 0.6567], ["C", "8g", 0.0361, 0.6182, 0.1934], ["C", "8g", 0.0549, 0.8887, 0.0562], ["Se", "4f", 0, 0.5, 0.5548], ["Se", "8g", 0.1101, 0.7832, 0.7485], ["Se", "8g", 0.1293, 0.8069, 0.4292]], "relaxed_in": "r²SCAN+rVV10", "starting_structure": "a calculated one from the Materials Project"}, "values": {"electron_mass_mₑ": 0.62, "electron_masses_by_direction_mₑ": {"in the ab plane": 0.64, "along c": 0.58}, "electron_density_of_states_mass_mₑ": 0.55, "effective_density_of_conduction_states_at_300_K_per_cm3": 1e+19, "distance_to_the_next_conduction_band_of_its_spin_eV": 0.22, "hole_mass_mₑ": 11, "hole_masses_by_direction_mₑ": {"in the ab plane": 16, "along c": 6.7}, "hole_density_of_states_mass_mₑ": 4.5, "effective_density_of_valence_states_at_300_K_per_cm3": 2.4e+20, "distance_to_the_next_valence_band_of_its_spin_eV": 0.4}, "ground_state": {"method": "r²SCAN+rVV10", "program": "dft", "energy_above_hull_meV_per_atom": 66, "magnetic_order": "antiferromagnetic"}, "notes_on_the_results": {"notes": ["The magnetic cell is twice as large as the crystal's primitive cell. That folds the bands, so the next band can be the same one, brought from another wavevector.", "The remaining notes are on the crystal's structure and ground state.", "The spins lie 9.8 Å or more apart and hardly couple, so they would be paramagnetic at all but the lowest temperatures."]}, "run_times": {"this_property": ["r²SCAN+rVV10 single point with band energies, 5 runs (98 atoms, 32 k-points, spin-polarised): from 2.2 min (bands at 14 k-points) to 31 min (bands at 320 k-points) on 16 vCPUs (AMD EPYC), summing to 79 min.", "BoltzTraP2, band interpolation and Boltzmann transport (98 atoms, 10 bands, 197 irreducible k-points): 3 s on 4 vCPUs (AMD EPYC).", "Together these used 21 vCPU-hours."]}}